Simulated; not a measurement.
{"material": "MoSi₂ on AlN(000-1)", "family": "contacts to nitride semiconductors", "design": {"semiconductor": "AlN", "face": "(000-1)", "contact": "MoSi2"}, "name": "MoSi₂ on AlN(000-1)", "semiconductor": "AlN", "semiconductor_face": "(000-1)", "contact": "MoSi2", "contact_structure": "MoSi₂ type", "contact_space_group": "I4/mmm", "spin": "none, so any magnetic order is left out", "terminating_element": null, "segregated_element": null, "method": "Periodic cells of alternating semiconductor and contact, each with two interfaces and its own orientation of the contact, which takes the strain. The learned potential PET-MAD chose each cell's endings and arrangement. Our DFT code then relaxed all but the semiconductor's middle in r²SCAN (PAW, 480 eV). A barrier joins r²SCAN's Fermi level to the bulk's HSE06 band edges through the electrostatic potential in that middle, with spin–orbit coupling in the valence edge. It is the named face's, and the interface energy is the mean of that face's and the opposite one's. The interface energy is against the bulk semiconductor and the strained contact, whose strain energy is the learned potential's, at the chemical potentials given, which are in the middle of any range that is left free, and against the pure element for any added atoms. That with no reservoir has each cell at the potentials that favour it least, of those that the two crystals allow. A relaxation has settled once its forces are under 0.12 eV/Å and the next step promises under 0.03 eV, or once they are under 0.35 eV/Å and two steps have gained under 0.03 eV.", "check_against_measurements": {"summary": "This method failed its comparison with measurements on such contacts. Against published electron barriers of 13 contacts on GaN and AlN, it was 1.16 eV off (root mean square), though studies of n-type and p-type layers differ by more than that among themselves. Within one study, the difference between two contacts was 1.00 eV off, which is worse than the 0.42 eV of predicting none. AlGaN₂, BN, most compounds and interface energies are unchecked. That comparison came before the search was made to favour stoichiometric faces, and a rerun of most of its cases was still worse than predicting none. The calculated gaps of GaN and AlN are 3.15 and 5.61 eV, against a measured 3.43 (Liu et al., MRS Proceedings) and 6.02 (Physical Review B 82, 075208, 2010). So these values are this method's, and aren't known to be a real contact's.", "properties": {}}, "notes": ["on this polar face the barrier is rough, as the potential's slope in the semiconductor's middle is followed in a straight line to the face", "every interface is clean and at 0 K; the search lets the outer 3 to 4 Å of each crystal mix, which for a reactive metal can take up most or all of the contact, as that may be only 11 Å thick", "the search is short and can miss the lowest arrangement, and the barriers have no image lowering or band bending", "the k-mesh is shifted to leave out the zone's centre, so states at a band's very edge aren't sampled; a negative barrier means that the Fermi level lies in the band, and its size is rough", "VASP supplied the band edges' small steps from the k-mesh to the true extrema, and the spin–orbit shift", "in choosing the cells, any more or less N than a stoichiometric face has was priced at whichever end of the semiconductor's range of chemical potentials favours it least", "the search could add or remove outer atoms, so the element that meets the contact needn't be the one that usually ends this face"], "electron_barrier_eV": 2.17, "hole_barrier_eV": 3.43, "hse06_band_gap_eV": 5.61, "interface_energy_J_per_m2": 2.8, "interface_energy_with_no_reservoir_J_per_m2": 2.88, "values_are": "means over the cells", "cells_without_a_result": 0, "barrier_standard_error_eV": 0.48, "barrier_standard_error_is": "from these cells' scatter", "chemical_potentials_against_the_elements_eV": {"Al": -1.63, "N": -1.63, "Mo": -0.71, "Si": -0.35}, "cells": [{"contact_face": "(110)", "contact_strains_percent": [3.2, 2.9], "area_angstrom2": 75.2, "formula": "Al81Mo23N81Si47", "electron_barrier_eV": 2.66, "hole_barrier_eV": 2.95, "interface_energy_J_per_m2": 2.78, "rough_electron_barrier_at_the_opposite_face_eV": 2.86, "k_mesh": [4, 4, 1], "largest_force_eV_per_angstrom": 0.087, "relaxation_settled": true, "thickest_mixed_layer_angstrom": 0.0, "contact_atoms": 70, "contact_atoms_over_3.6_angstrom_from_the_semiconductors": 48, "structure_from_the_learned_potential": {"lattice_angstrom": [[9.318, 0.0, 0.0], [4.659, 8.069, 0.0], [3.466, -0.694, 36.256]], "species": ["Si", "Si", "Si", "Si", "Si", "Si", "Si", "Si", "Mo", "Mo", "Mo", "Mo", "Mo", "Mo", "Mo", "Mo", "Si", "Si", "Si", "Si", "Si", "Si", "Si", "Si", "Al", "Al", "Al", "Al", "Al", "Al", "Al", "Al", "Al", "N", "N", "N", "N", "N", "N", "N", "N", "N", "Al", "Al", "Al", "Al", "Al", "Al", "Al", "Al", "Al", "N", "N", "N", "N", "N", "N", "N", "N", "N", "Al", "Al", "Al", "Al", "Al", "Al", "Al", "Al", "Al", "N", "N", "N", "N", "N", "N", "N", "N", "N", "Al", "Al", "Al", "Al", "Al", "Al", "Al", "Al", "Al", "N", "N", "N", "N", "N", "N", "N", "N", "N", "Al", "Al", "Al", "Al", "Al", "Al", "Al", "Al", "Al", "N", "N", "N", "N", "N", "N", "N", "N", "N", "Al", "Al", "Al", "Al", "Al", "Al", "Al", "Al", "Al", "N", "N", "N", "N", "N", "N", "N", "N", "N", "Al", "Al", "Al", "Al", "Al", "Al", "Al", "Al", "Al", "N", "N", "N", "N", "N", "N", "N", "N", "N", "Al", "Al", "Al", "Al", "Al", "Al", "Al", "Al", "Al", "N", "N", "N", "N", "N", "N", "N", "N", "N", "Al", "Al", "Al", "Al", "Al", "Al", "Al", "Al", "Al", "N", "N", "N", "N", "N", "N", "N", "N", "N", "Si", "Si", "Si", "Si", "Si", "Si", "Mo", "Mo", "Mo", "Si", "Si", "Mo", "Mo", "Si", "Si", "Si", "Mo", "Si", "Si", "Si", "Mo", "Si", "Si", "Si", "Si", "Si", "Mo", "Mo", "Mo", "Mo", "Si", "Si", "Si", "Si", "Si", "Si", "Si", "Si", "Mo", "Mo", "Mo", "Mo", "Si", "Si", "Si", "Si"], "cartesian_positions_angstrom": [[7.441, 6.097, -15.056], [5.127, 4.758, -15.051], [7.481, 0.74, -15.028], [12.074, 6.089, -15.004], [5.092, 2.044, -15.008], [9.749, 2.048, -15.005], [9.808, 4.759, -14.994], [2.812, 0.748, -14.997], [7.45, 3.407, -15.045], [5.118, 7.451, -15.041], [9.781, 7.448, -15.006], [2.78, 3.407, -14.988], [6.279, 5.423, -12.967], [8.608, 1.388, -12.878], [10.935, 5.436, -12.826], [3.961, 1.38, -12.827], [6.278, 0.045, -12.853], [6.317, 2.766, -12.813], [3.998, 6.784, -12.811], [1.633, 2.743, -12.792], [8.613, 6.772, -12.802], [8.558, 4.062, -12.787], [6.238, 8.082, -12.784], [3.959, 4.085, -12.771], [9.325, 0.002, -10.305], [7.771, 2.693, -10.307], [9.328, 5.381, -10.286], [3.114, 0.006, -10.287], [6.212, 5.379, -10.289], [12.422, 5.356, -10.269], [4.638, 2.698, -10.27], [1.564, 2.695, -10.208], [10.864, 8.064, -10.224], [7.782, 6.285, -9.686], [4.643, 6.277, -9.679], [6.205, 3.57, -9.68], [7.764, 0.894, -9.695], [9.313, 3.594, -9.672], [1.559, 0.887, -9.671], [4.659, 0.902, -9.674], [10.877, 6.271, -9.675], [3.112, 3.589, -9.624], [7.768, 6.278, -7.755], [4.656, 6.278, -7.754], [6.212, 3.583, -7.755], [1.552, 0.888, -7.742], [9.31, 3.589, -7.743], [7.771, 0.9, -7.752], [4.654, 0.902, -7.733], [10.873, 6.269, -7.734], [3.111, 3.589, -7.717], [6.213, 5.379, -7.191], [10.866, 2.686, -7.181], [6.213, 0.0, -7.192], [4.657, 8.068, -7.179], [7.763, 2.688, -7.179], [7.766, 8.067, -7.176], [9.317, 5.38, -7.176], [3.108, 5.383, -7.167], [4.664, 2.689, -7.167], [-0.0, -0.001, -5.265], [10.869, 2.688, -5.264], [12.426, 5.382, -5.258], [7.765, 8.067, -5.262], [4.663, 2.69, -5.258], [6.213, 5.379, -5.271], [10.872, 8.07, -5.267], [7.764, 2.689, -5.266], [9.317, 5.38, -5.262], [7.764, 0.895, -4.689], [9.317, 3.586, -4.688], [10.87, 6.278, -4.688], [1.553, 0.895, -4.688], [3.105, 3.585, -4.689], [4.661, 6.276, -4.687], [4.66, 0.894, -4.688], [6.213, 3.588, -4.687], [7.764, 6.275, -4.688], [7.765, 0.897, -2.781], [9.318, 3.586, -2.781], [10.871, 6.276, -2.781], [1.553, 0.897, -2.781], [3.106, 3.586, -2.781], [4.659, 6.276, -2.781], [4.659, 0.897, -2.781], [6.212, 3.586, -2.781], [7.765, 6.276, -2.781], [0.0, 0.0, -2.193], [10.871, 2.69, -2.193], [12.424, 5.38, -2.193], [7.765, 8.069, -2.193], [4.659, 2.69, -2.193], [6.212, 5.38, -2.193], [10.871, 8.069, -2.193], [7.765, 2.69, -2.193], [9.318, 5.38, -2.193], [0.0, 0.0, -0.294], [10.871, 2.69, -0.294], [12.424, 5.38, -0.294], [7.765, 8.069, -0.294], [4.659, 2.69, -0.294], [6.212, 5.38, -0.294], [10.871, 8.069, -0.294], [7.765, 2.69, -0.294], [9.318, 5.38, -0.294], [7.765, 0.897, 0.294], [9.318, 3.586, 0.294], [10.871, 6.276, 0.294], [1.553, 0.897, 0.294], [3.106, 3.586, 0.294], [4.659, 6.276, 0.294], [4.659, 0.897, 0.294], [6.212, 3.586, 0.294], [7.765, 6.276, 0.294], [7.765, 0.897, 2.193], [9.318, 3.586, 2.193], [10.871, 6.276, 2.193], [1.553, 0.897, 2.193], [3.106, 3.586, 2.193], [4.659, 6.276, 2.193], [4.659, 0.897, 2.193], [6.212, 3.586, 2.193], [7.765, 6.276, 2.193], [0.0, 0.0, 2.781], [10.871, 2.69, 2.781], [12.424, 5.38, 2.781], [7.765, 8.069, 2.781], [4.659, 2.69, 2.781], [6.212, 5.38, 2.781], [10.871, 8.069, 2.781], [7.765, 2.69, 2.781], [9.318, 5.38, 2.781], [0.005, 0.001, 4.675], [10.871, 2.69, 4.665], [12.426, 5.377, 4.677], [7.762, 8.07, 4.676], [4.658, 2.693, 4.677], [6.214, 5.38, 4.675], [10.872, 8.07, 4.673], [7.768, 2.693, 4.675], [9.317, 5.376, 4.676], [7.771, 0.9, 5.267], [9.328, 3.579, 5.292], [10.87, 6.271, 5.263], [1.552, 0.908, 5.291], [3.094, 3.579, 5.287], [4.662, 6.277, 5.283], [4.655, 0.898, 5.263], [6.214, 3.588, 5.283], [7.764, 6.276, 5.282], [10.871, 6.259, 7.143], [4.644, 0.906, 7.143], [7.781, 0.907, 7.148], [7.757, 6.272, 7.177], [4.67, 6.275, 7.179], [6.216, 3.597, 7.179], [3.085, 3.575, 7.179], [9.334, 3.575, 7.186], [1.55, 0.917, 7.186], [10.872, 8.069, 7.694], [4.645, 2.698, 7.751], [3.106, 5.364, 7.752], [3.092, 0.01, 7.764], [9.319, 5.363, 7.764], [7.781, 2.694, 7.779], [0.012, 0.012, 7.779], [6.215, 5.381, 7.808], [10.866, 2.688, 7.927], [10.872, 8.068, 9.536], [4.668, 2.714, 9.628], [3.133, 5.372, 9.628], [7.752, 8.054, 9.645], [9.298, 5.375, 9.645], [4.681, 8.052, 9.665], [7.761, 2.715, 9.666], [6.216, 5.382, 9.728], [10.869, 2.688, 9.89], [4.653, 0.906, 10.123], [10.877, 6.264, 10.124], [7.771, 0.898, 10.164], [6.207, 3.544, 10.229], [4.62, 6.292, 10.23], [7.811, 6.302, 10.242], [3.145, 3.607, 10.388], [1.561, 0.843, 10.444], [9.275, 3.62, 10.446], [4.83, 0.831, 11.908], [10.901, 6.453, 11.909], [7.508, 0.745, 11.945], [3.785, 3.974, 12.124], [1.599, 0.076, 12.198], [8.627, 4.041, 12.197], [6.191, 2.922, 12.41], [4.072, 6.592, 12.413], [8.449, 6.674, 12.429], [6.287, 5.424, 12.61], [2.689, 3.345, 14.24], [9.724, 4.706, 14.525], [2.729, 0.688, 14.53], [9.776, 7.439, 14.467], [9.781, 2.061, 14.49], [5.059, 2.068, 14.49], [7.461, 0.721, 14.561], [12.082, 6.036, 14.49], [7.424, 3.365, 14.527], [5.073, 7.439, 14.529], [5.103, 4.74, 14.648], [7.449, 6.092, 14.619], [8.621, 4.075, 16.723], [6.286, 0.044, 16.725], [3.908, 4.05, 16.746], [1.63, 0.051, 16.727], [6.251, 2.704, 16.778], [8.603, 6.761, 16.76], [1.598, 2.718, 16.754], [3.915, 6.754, 16.776], [10.9, 5.39, 16.724], [8.57, 1.362, 16.738], [6.218, 5.384, 16.784], [3.908, 1.367, 16.729], [7.447, 6.094, 18.987], [5.112, 2.056, 18.995], [12.101, 6.092, 18.98], [9.777, 2.061, 18.969], [5.087, 4.732, 19.011], [2.763, 0.699, 18.99], [9.747, 4.736, 18.981], [7.42, 0.7, 19.002], [9.74, 7.419, 18.99], [7.395, 3.374, 18.985], [5.07, 7.413, 18.985], [2.742, 3.377, 18.986]]}, "structure_relaxed_in_r2scan": {"lattice_angstrom": [[9.318, 0.0, 0.0], [4.659, 8.069, 0.0], [3.255, -0.82, 36.22]], "species": ["Si", "Si", "Si", "Si", "Si", "Si", "Si", "Si", "Mo", "Mo", "Mo", "Mo", "Mo", "Mo", "Mo", "Mo", "Si", "Si", "Si", "Si", "Si", "Si", "Si", "Si", "Al", "Al", "Al", "Al", "Al", "Al", "Al", "Al", "Al", "N", "N", "N", "N", "N", "N", "N", "N", "N", "Al", "Al", "Al", "Al", "Al", "Al", "Al", "Al", "Al", "N", "N", "N", "N", "N", "N", "N", "N", "N", "Al", "Al", "Al", "Al", "Al", "Al", "Al", "Al", "Al", "N", "N", "N", "N", "N", "N", "N", "N", "N", "Al", "Al", "Al", "Al", "Al", "Al", "Al", "Al", "Al", "N", "N", "N", "N", "N", "N", "N", "N", "N", "Al", "Al", "Al", "Al", "Al", "Al", "Al", "Al", "Al", "N", "N", "N", "N", "N", "N", "N", "N", "N", "Al", "Al", "Al", "Al", "Al", "Al", "Al", "Al", "Al", "N", "N", "N", "N", "N", "N", "N", "N", "N", "Al", "Al", "Al", "Al", "Al", "Al", "Al", "Al", "Al", "N", "N", "N", "N", "N", "N", "N", "N", "N", "Al", "Al", "Al", "Al", "Al", "Al", "Al", "Al", "Al", "N", "N", "N", "N", "N", "N", "N", "N", "N", "Al", "Al", "Al", "Al", "Al", "Al", "Al", "Al", "Al", "N", "N", "N", "N", "N", "N", "N", "N", "N", "Si", "Si", "Si", "Si", "Si", "Si", "Mo", "Mo", "Mo", "Si", "Si", "Mo", "Mo", "Si", "Si", "Si", "Mo", "Si", "Si", "Si", "Mo", "Si", "Si", "Si", "Si", "Si", "Mo", "Mo", "Mo", "Mo", "Si", "Si", "Si", "Si", "Si", "Si", "Si", "Si", "Mo", "Mo", "Mo", "Mo", "Si", "Si", "Si", "Si"], "cartesian_positions_angstrom": [[7.623, 6.205, -15.069], [5.289, 4.858, -15.006], [7.659, 0.846, -15.034], [12.254, 6.199, -14.978], [5.278, 2.15, -14.981], [9.948, 2.167, -14.971], [9.974, 4.884, -14.954], [3.001, 0.833, -14.96], [7.64, 3.52, -15.049], [5.31, 7.564, -15.049], [9.971, 7.56, -15.053], [2.968, 3.517, -14.918], [6.457, 5.533, -12.978], [8.779, 1.494, -12.891], [11.078, 5.622, -12.751], [4.188, 1.419, -12.757], [6.494, 0.174, -12.881], [6.505, 2.888, -12.828], [4.194, 6.897, -12.828], [1.799, 2.838, -12.682], [8.755, 6.859, -12.913], [8.72, 4.167, -12.739], [6.411, 8.176, -12.745], [4.171, 4.21, -12.628], [9.304, 0.026, -10.331], [7.782, 2.665, -10.331], [9.316, 5.34, -10.284], [3.074, 0.019, -10.284], [6.212, 5.379, -10.34], [12.42, 5.311, -10.267], [4.597, 2.718, -10.267], [1.562, 2.695, -10.22], [10.836, 8.053, -10.253], [7.788, 6.29, -9.692], [4.635, 6.28, -9.698], [6.203, 3.563, -9.699], [7.726, 0.874, -9.675], [9.303, 3.572, -9.642], [1.534, 0.89, -9.644], [4.639, 0.895, -9.687], [10.86, 6.26, -9.696], [3.09, 3.577, -9.555], [7.76, 6.274, -7.784], [4.645, 6.275, -7.793], [6.204, 3.575, -7.793], [1.535, 0.888, -7.751], [9.301, 3.575, -7.75], [7.751, 0.889, -7.77], [4.641, 0.896, -7.758], [10.862, 6.262, -7.761], [3.095, 3.58, -7.7], [6.204, 5.375, -7.197], [10.851, 2.678, -7.147], [6.194, -0.011, -7.184], [4.642, 8.061, -7.172], [7.749, 2.68, -7.172], [7.754, 8.064, -7.173], [9.308, 5.374, -7.174], [3.097, 5.386, -7.16], [4.66, 2.68, -7.159], [-0.009, -0.007, -5.274], [10.859, 2.683, -5.258], [12.419, 5.383, -5.265], [7.758, 8.064, -5.271], [4.66, 2.685, -5.265], [6.206, 5.376, -5.287], [10.863, 8.064, -5.275], [7.754, 2.685, -5.274], [9.31, 5.377, -5.272], [7.757, 0.892, -4.682], [9.308, 3.584, -4.678], [10.863, 6.274, -4.68], [1.546, 0.889, -4.678], [3.102, 3.584, -4.682], [4.657, 6.272, -4.68], [4.654, 0.891, -4.68], [6.208, 3.587, -4.679], [7.758, 6.272, -4.683], [7.765, 0.897, -2.781], [9.318, 3.586, -2.781], [10.871, 6.276, -2.781], [1.553, 0.897, -2.781], [3.106, 3.586, -2.781], [4.659, 6.276, -2.781], [4.659, 0.897, -2.781], [6.212, 3.586, -2.781], [7.765, 6.276, -2.781], [0.0, 0.0, -2.193], [10.871, 2.69, -2.193], [12.424, 5.38, -2.193], [7.765, 8.069, -2.193], [4.659, 2.69, -2.193], [6.212, 5.38, -2.193], [10.871, 8.069, -2.193], [7.765, 2.69, -2.193], [9.318, 5.38, -2.193], [0.0, 0.0, -0.294], [10.871, 2.69, -0.294], [12.424, 5.38, -0.294], [7.765, 8.069, -0.294], [4.659, 2.69, -0.294], [6.212, 5.38, -0.294], [10.871, 8.069, -0.294], [7.765, 2.69, -0.294], [9.318, 5.38, -0.294], [7.765, 0.897, 0.294], [9.318, 3.586, 0.294], [10.871, 6.276, 0.294], [1.553, 0.897, 0.294], [3.106, 3.586, 0.294], [4.659, 6.276, 0.294], [4.659, 0.897, 0.294], [6.212, 3.586, 0.294], [7.765, 6.276, 0.294], [7.765, 0.897, 2.193], [9.318, 3.586, 2.193], [10.871, 6.276, 2.193], [1.553, 0.897, 2.193], [3.106, 3.586, 2.193], [4.659, 6.276, 2.193], [4.659, 0.897, 2.193], [6.212, 3.586, 2.193], [7.765, 6.276, 2.193], [0.0, 0.0, 2.781], [10.871, 2.69, 2.781], [12.424, 5.38, 2.781], [7.765, 8.069, 2.781], [4.659, 2.69, 2.781], [6.212, 5.38, 2.781], [10.871, 8.069, 2.781], [7.765, 2.69, 2.781], [9.318, 5.38, 2.781], [0.006, 0.002, 4.681], [10.872, 2.69, 4.669], [12.428, 5.378, 4.683], [7.763, 8.071, 4.682], [4.66, 2.694, 4.683], [6.215, 5.381, 4.686], [10.873, 8.071, 4.678], [7.769, 2.694, 4.681], [9.318, 5.378, 4.682], [7.771, 0.9, 5.26], [9.33, 3.581, 5.281], [10.872, 6.274, 5.256], [1.555, 0.91, 5.281], [3.096, 3.581, 5.277], [4.662, 6.28, 5.276], [4.658, 0.899, 5.256], [6.217, 3.587, 5.276], [7.769, 6.279, 5.274], [10.874, 6.261, 7.146], [4.647, 0.907, 7.145], [7.786, 0.909, 7.151], [7.765, 6.276, 7.182], [4.672, 6.279, 7.184], [6.221, 3.596, 7.184], [3.089, 3.577, 7.179], [9.338, 3.577, 7.185], [1.554, 0.919, 7.185], [10.876, 8.073, 7.687], [4.649, 2.697, 7.733], [3.107, 5.367, 7.734], [3.098, 0.016, 7.749], [9.327, 5.366, 7.749], [7.787, 2.693, 7.763], [0.014, 0.018, 7.764], [6.22, 5.384, 7.766], [10.87, 2.69, 7.896], [10.87, 8.07, 9.538], [4.671, 2.711, 9.624], [3.13, 5.379, 9.624], [7.759, 8.056, 9.65], [9.303, 5.382, 9.65], [4.68, 8.058, 9.669], [7.765, 2.714, 9.669], [6.222, 5.386, 9.692], [10.87, 2.69, 9.872], [4.663, 0.907, 10.127], [10.882, 6.275, 10.127], [7.76, 0.894, 10.166], [6.212, 3.555, 10.158], [4.632, 6.292, 10.158], [7.806, 6.3, 10.181], [3.145, 3.609, 10.342], [1.568, 0.848, 10.412], [9.283, 3.625, 10.412], [4.799, 0.846, 11.949], [10.896, 6.423, 11.948], [7.614, 0.808, 11.984], [3.79, 3.979, 12.062], [1.552, 0.129, 12.179], [8.654, 3.969, 12.179], [6.194, 2.914, 12.339], [4.069, 6.596, 12.339], [8.436, 6.664, 12.402], [6.296, 5.426, 12.665], [2.701, 3.353, 14.322], [9.694, 4.673, 14.497], [2.687, 0.681, 14.492], [9.731, 7.411, 14.452], [9.761, 2.049, 14.467], [5.066, 2.06, 14.456], [7.418, 0.696, 14.557], [12.08, 6.045, 14.453], [7.395, 3.319, 14.498], [5.022, 7.437, 14.495], [5.041, 4.703, 14.623], [7.432, 6.083, 14.616], [8.584, 4.044, 16.705], [6.248, 0.022, 16.712], [3.889, 4.036, 16.742], [1.591, 0.037, 16.704], [6.224, 2.698, 16.768], [8.571, 6.744, 16.754], [1.577, 2.702, 16.736], [3.898, 6.733, 16.761], [10.872, 5.374, 16.698], [8.544, 1.347, 16.71], [6.196, 5.37, 16.764], [3.885, 1.353, 16.704], [7.412, 6.069, 18.976], [5.083, 2.036, 18.994], [12.067, 6.073, 18.951], [9.744, 2.044, 18.962], [5.066, 4.703, 18.993], [2.743, 0.684, 18.961], [9.715, 4.716, 18.957], [7.393, 0.696, 18.98], [9.719, 7.41, 18.972], [7.369, 3.357, 18.98], [5.055, 7.404, 18.957], [2.72, 3.36, 18.968]]}}, {"contact_face": "(101)", "contact_strains_percent": [3.7, -4.7], "area_angstrom2": 66.8, "formula": "Al72Mo20N72Si43", "electron_barrier_eV": 1.69, "hole_barrier_eV": 3.92, "interface_energy_J_per_m2": 2.82, "rough_electron_barrier_at_the_opposite_face_eV": 2.69, "k_mesh": [4, 4, 1], "largest_force_eV_per_angstrom": 0.041, "relaxation_settled": true, "thickest_mixed_layer_angstrom": 0.0, "contact_atoms": 63, "contact_atoms_over_3.6_angstrom_from_the_semiconductors": 45, "structure_from_the_learned_potential": {"lattice_angstrom": [[6.212, 0.0, 0.0], [0.0, 10.759, 0.0], [1.368, -0.22, 35.9]], "species": ["Si", "Si", "Si", "Si", "Si", "Si", "Si", "Si", "Si", "Si", "Mo", "Mo", "Mo", "Mo", "Mo", "Si", "Si", "Si", "Si", "Si", "Al", "Al", "Al", "Al", "Al", "Al", "Al", "Al", "N", "N", "N", "N", "N", "N", "N", "N", "Al", "Al", "Al", "Al", "Al", "Al", "Al", "Al", "N", "N", "N", "N", "N", "N", "N", "N", "Al", "Al", "Al", "Al", "Al", "Al", "Al", "Al", "N", "N", "N", "N", "N", "N", "N", "N", "Al", "Al", "Al", "Al", "Al", "Al", "Al", "Al", "N", "N", "N", "N", "N", "N", "N", "N", "Al", "Al", "Al", "Al", "Al", "Al", "Al", "Al", "N", "N", "N", "N", "N", "N", "N", "N", "Al", "Al", "Al", "Al", "Al", "Al", "Al", "Al", "N", "N", "N", "N", "N", "N", "N", "N", "Al", "Al", "Al", "Al", "Al", "Al", "Al", "Al", "N", "N", "N", "N", "N", "N", "N", "N", "Al", "Al", "Al", "Al", "Al", "Al", "Al", "Al", "N", "N", "N", "N", "N", "N", "N", "N", "Al", "Al", "Al", "Al", "Al", "Al", "Al", "Al", "N", "N", "N", "N", "N", "N", "N", "N", "Si", "Si", "Si", "Si", "Si", "Si", "Si", "Si", "Mo", "Mo", "Mo", "Mo", "Mo", "Si", "Si", "Si", "Si", "Si", "Si", "Si", "Si", "Si", "Si", "Mo", "Mo", "Mo", "Mo", "Mo", "Si", "Si", "Si", "Si", "Si", "Si", "Si", "Si", "Si", "Si", "Mo", "Mo", "Mo", "Mo", "Mo"], "cartesian_positions_angstrom": [[1.796, 6.507, -15.287], [5.527, 8.67, -15.29], [3.052, 0.06, -15.281], [4.28, 4.344, -15.265], [0.562, 2.212, -15.268], [1.943, 4.059, -14.337], [3.226, 8.347, -14.335], [5.685, 6.2, -14.328], [0.742, 10.513, -14.33], [4.484, 1.88, -14.306], [0.924, 8.057, -13.415], [3.369, 5.878, -13.391], [4.651, 10.203, -13.381], [2.17, 1.621, -13.366], [5.861, 3.746, -13.317], [4.813, 7.794, -12.552], [2.324, 9.93, -12.538], [3.524, 3.539, -12.508], [1.082, 5.74, -12.474], [6.107, 1.341, -12.473], [1.515, 8.117, -10.418], [3.121, 5.423, -10.407], [1.572, 2.626, -10.361], [4.719, 2.687, -10.259], [6.153, 0.032, -10.212], [3.078, 10.749, -10.198], [0.039, 5.345, -10.182], [4.662, 8.057, -10.12], [3.108, 3.599, -9.756], [1.587, 6.324, -9.693], [0.005, 9.0, -9.662], [4.679, 6.226, -9.664], [0.058, 3.548, -9.666], [3.08, 8.946, -9.658], [1.532, 0.889, -9.639], [4.598, 0.916, -9.632], [3.104, 3.596, -7.784], [1.572, 6.294, -7.764], [0.011, 8.974, -7.739], [0.023, 3.573, -7.739], [4.661, 6.252, -7.742], [3.086, 8.958, -7.734], [1.544, 0.901, -7.721], [4.638, 0.905, -7.714], [4.658, 8.063, -7.199], [0.019, 5.376, -7.195], [4.657, 2.705, -7.187], [3.105, 5.374, -7.182], [1.573, 2.691, -7.171], [6.198, 0.007, -7.167], [3.094, 10.751, -7.164], [1.546, 8.069, -7.158], [0.008, 5.379, -5.273], [1.551, 8.066, -5.255], [-0.004, 0.001, -5.256], [1.561, 2.693, -5.26], [3.106, 5.377, -5.268], [4.66, 8.066, -5.272], [3.102, 10.756, -5.255], [4.657, 2.698, -5.267], [4.662, 6.274, -4.696], [6.208, 8.965, -4.687], [4.654, 0.902, -4.69], [6.214, 3.586, -4.692], [1.555, 6.273, -4.685], [3.108, 8.962, -4.686], [1.55, 0.897, -4.685], [3.108, 3.588, -4.682], [4.659, 6.276, -2.781], [6.212, 8.966, -2.781], [4.659, 0.897, -2.781], [6.212, 3.586, -2.781], [1.553, 6.276, -2.781], [3.106, 8.966, -2.781], [1.553, 0.897, -2.781], [3.106, 3.586, -2.781], [0.0, 5.38, -2.193], [1.553, 8.069, -2.193], [0.0, 0.0, -2.193], [1.553, 2.69, -2.193], [3.106, 5.38, -2.193], [4.659, 8.069, -2.193], [3.106, 10.759, -2.193], [4.659, 2.69, -2.193], [0.0, 5.38, -0.294], [1.553, 8.069, -0.294], [0.0, 0.0, -0.294], [1.553, 2.69, -0.294], [3.106, 5.38, -0.294], [4.659, 8.069, -0.294], [3.106, 10.759, -0.294], [4.659, 2.69, -0.294], [4.659, 6.276, 0.294], [6.212, 8.966, 0.294], [4.659, 0.897, 0.294], [6.212, 3.586, 0.294], [1.553, 6.276, 0.294], [3.106, 8.966, 0.294], [1.553, 0.897, 0.294], [3.106, 3.586, 0.294], [4.659, 6.276, 2.193], [6.212, 8.966, 2.193], [4.659, 0.897, 2.193], [6.212, 3.586, 2.193], [1.553, 6.276, 2.193], [3.106, 8.966, 2.193], [1.553, 0.897, 2.193], [3.106, 3.586, 2.193], [0.0, 5.38, 2.781], [1.553, 8.069, 2.781], [0.0, 0.0, 2.781], [1.553, 2.69, 2.781], [3.106, 5.38, 2.781], [4.659, 8.069, 2.781], [3.106, 10.759, 2.781], [4.659, 2.69, 2.781], [0.003, 5.383, 4.676], [1.549, 8.061, 4.669], [0.0, -0.003, 4.67], [1.561, 2.695, 4.662], [3.108, 5.39, 4.668], [4.656, 8.062, 4.669], [3.104, 10.752, 4.659], [4.663, 2.696, 4.66], [4.659, 6.275, 5.315], [6.207, 8.952, 5.291], [4.65, 0.9, 5.26], [6.218, 3.59, 5.279], [1.556, 6.275, 5.32], [3.099, 8.952, 5.288], [1.559, 0.9, 5.264], [3.113, 3.604, 5.275], [4.637, 0.898, 7.125], [1.571, 0.899, 7.133], [3.124, 3.625, 7.144], [0.019, 3.593, 7.152], [3.086, 8.937, 7.166], [6.196, 8.948, 7.171], [4.656, 6.277, 7.205], [1.554, 6.277, 7.214], [6.205, 0.009, 7.682], [4.661, 2.705, 7.748], [1.596, 2.708, 7.75], [3.104, 10.72, 7.762], [6.21, 5.369, 7.827], [4.635, 8.067, 7.848], [1.532, 8.066, 7.864], [3.112, 5.393, 7.886], [6.189, 0.039, 9.507], [4.671, 2.715, 9.601], [1.669, 2.718, 9.608], [3.093, 10.666, 9.633], [0.008, 5.339, 9.701], [4.609, 8.078, 9.738], [1.489, 8.064, 9.764], [3.136, 5.431, 9.795], [1.581, 0.903, 10.078], [4.598, 0.895, 10.111], [0.078, 3.501, 10.226], [6.132, 9.06, 10.241], [1.508, 6.251, 10.381], [4.738, 6.302, 10.398], [3.19, 3.637, 10.395], [3.036, 8.905, 10.469], [1.276, 0.772, 11.815], [4.841, 1.051, 11.867], [0.07, 2.923, 11.939], [6.17, 9.624, 11.962], [1.239, 6.139, 12.202], [5.059, 6.392, 12.247], [3.296, 3.714, 12.293], [2.943, 8.748, 12.445], [1.954, 2.06, 13.701], [3.132, 6.232, 13.746], [4.408, 10.415, 13.731], [0.711, 8.247, 13.742], [5.573, 4.24, 13.762], [2.055, 10.296, 14.51], [5.809, 1.672, 14.574], [4.579, 8.064, 14.64], [3.329, 3.832, 14.782], [0.826, 5.932, 14.797], [3.559, 1.299, 15.572], [6.042, 9.925, 15.596], [4.741, 5.692, 15.708], [1.012, 3.506, 15.609], [2.305, 7.818, 15.645], [6.194, 7.509, 16.672], [2.456, 5.358, 16.681], [1.226, 1.053, 16.614], [3.714, 9.653, 16.654], [4.95, 3.199, 16.652], [1.401, 9.379, 17.615], [3.875, 7.225, 17.643], [2.636, 2.895, 17.618], [5.129, 0.752, 17.604], [0.146, 5.049, 17.65], [2.826, 0.432, 18.591], [5.308, 9.049, 18.605], [4.06, 4.724, 18.63], [0.34, 2.566, 18.605], [1.574, 6.895, 18.626], [5.478, 6.587, 19.593], [1.741, 4.426, 19.598], [0.514, 0.137, 19.597], [2.997, 8.746, 19.594], [4.236, 2.281, 19.592]]}, "structure_relaxed_in_r2scan": {"lattice_angstrom": [[6.212, 0.0, 0.0], [0.0, 10.759, 0.0], [1.378, -0.186, 35.89]], "species": ["Si", "Si", "Si", "Si", "Si", "Si", "Si", "Si", "Si", "Si", "Mo", "Mo", "Mo", "Mo", "Mo", "Si", "Si", "Si", "Si", "Si", "Al", "Al", "Al", "Al", "Al", "Al", "Al", "Al", "N", "N", "N", "N", "N", "N", "N", "N", "Al", "Al", "Al", "Al", "Al", "Al", "Al", "Al", "N", "N", "N", "N", "N", "N", "N", "N", "Al", "Al", "Al", "Al", "Al", "Al", "Al", "Al", "N", "N", "N", "N", "N", "N", "N", "N", "Al", "Al", "Al", "Al", "Al", "Al", "Al", "Al", "N", "N", "N", "N", "N", "N", "N", "N", "Al", "Al", "Al", "Al", "Al", "Al", "Al", "Al", "N", "N", "N", "N", "N", "N", "N", "N", "Al", "Al", "Al", "Al", "Al", "Al", "Al", "Al", "N", "N", "N", "N", "N", "N", "N", "N", "Al", "Al", "Al", "Al", "Al", "Al", "Al", "Al", "N", "N", "N", "N", "N", "N", "N", "N", "Al", "Al", "Al", "Al", "Al", "Al", "Al", "Al", "N", "N", "N", "N", "N", "N", "N", "N", "Al", "Al", "Al", "Al", "Al", "Al", "Al", "Al", "N", "N", "N", "N", "N", "N", "N", "N", "Si", "Si", "Si", "Si", "Si", "Si", "Si", "Si", "Mo", "Mo", "Mo", "Mo", "Mo", "Si", "Si", "Si", "Si", "Si", "Si", "Si", "Si", "Si", "Si", "Mo", "Mo", "Mo", "Mo", "Mo", "Si", "Si", "Si", "Si", "Si", "Si", "Si", "Si", "Si", "Si", "Mo", "Mo", "Mo", "Mo", "Mo"], "cartesian_positions_angstrom": [[1.784, 6.509, -15.302], [5.513, 8.667, -15.325], [3.039, 0.058, -15.326], [4.272, 4.343, -15.27], [0.55, 2.208, -15.289], [1.928, 4.057, -14.365], [3.214, 8.345, -14.376], [5.668, 6.206, -14.356], [0.731, 10.513, -14.386], [4.464, 1.886, -14.349], [0.917, 8.079, -13.426], [3.37, 5.895, -13.383], [4.658, 10.21, -13.437], [2.169, 1.642, -13.376], [5.862, 3.765, -13.29], [4.804, 7.831, -12.568], [2.324, 9.945, -12.589], [3.515, 3.54, -12.551], [1.071, 5.744, -12.54], [6.108, 1.28, -12.521], [1.516, 8.116, -10.389], [3.124, 5.418, -10.379], [1.61, 2.637, -10.392], [4.702, 2.701, -10.284], [6.155, 0.027, -10.262], [3.073, 10.747, -10.23], [0.036, 5.342, -10.242], [4.651, 8.05, -10.164], [3.119, 3.611, -9.702], [1.577, 6.318, -9.685], [-0.012, 8.998, -9.658], [4.69, 6.228, -9.654], [0.063, 3.547, -9.682], [3.081, 8.951, -9.642], [1.531, 0.889, -9.649], [4.599, 0.918, -9.65], [3.109, 3.598, -7.79], [1.567, 6.29, -7.782], [0.003, 8.975, -7.762], [0.027, 3.572, -7.776], [4.668, 6.251, -7.76], [3.088, 8.958, -7.751], [1.544, 0.902, -7.757], [4.638, 0.906, -7.75], [4.658, 8.06, -7.183], [0.02, 5.369, -7.182], [4.664, 2.702, -7.181], [3.106, 5.38, -7.17], [1.572, 2.689, -7.166], [6.197, 0.009, -7.166], [3.094, 10.754, -7.163], [1.542, 8.069, -7.156], [0.008, 5.376, -5.28], [1.549, 8.067, -5.266], [-0.005, 0.003, -5.27], [1.559, 2.692, -5.272], [3.106, 5.379, -5.275], [4.659, 8.066, -5.278], [3.102, 10.758, -5.268], [4.661, 2.696, -5.278], [4.664, 6.274, -4.683], [6.208, 8.968, -4.677], [4.655, 0.902, -4.679], [6.216, 3.586, -4.679], [1.554, 6.276, -4.675], [3.107, 8.964, -4.678], [1.55, 0.898, -4.676], [3.109, 3.589, -4.676], [4.659, 6.276, -2.781], [6.212, 8.966, -2.781], [4.659, 0.897, -2.781], [6.212, 3.586, -2.781], [1.553, 6.276, -2.781], [3.106, 8.966, -2.781], [1.553, 0.897, -2.781], [3.106, 3.586, -2.781], [0.0, 5.38, -2.193], [1.553, 8.069, -2.193], [0.0, 0.0, -2.193], [1.553, 2.69, -2.193], [3.106, 5.38, -2.193], [4.659, 8.069, -2.193], [3.106, 10.759, -2.193], [4.659, 2.69, -2.193], [0.0, 5.38, -0.294], [1.553, 8.069, -0.294], [0.0, 0.0, -0.294], [1.553, 2.69, -0.294], [3.106, 5.38, -0.294], [4.659, 8.069, -0.294], [3.106, 10.759, -0.294], [4.659, 2.69, -0.294], [4.659, 6.276, 0.294], [6.212, 8.966, 0.294], [4.659, 0.897, 0.294], [6.212, 3.586, 0.294], [1.553, 6.276, 0.294], [3.106, 8.966, 0.294], [1.553, 0.897, 0.294], [3.106, 3.586, 0.294], [4.659, 6.276, 2.193], [6.212, 8.966, 2.193], [4.659, 0.897, 2.193], [6.212, 3.586, 2.193], [1.553, 6.276, 2.193], [3.106, 8.966, 2.193], [1.553, 0.897, 2.193], [3.106, 3.586, 2.193], [0.0, 5.38, 2.781], [1.553, 8.069, 2.781], [0.0, 0.0, 2.781], [1.553, 2.69, 2.781], [3.106, 5.38, 2.781], [4.659, 8.069, 2.781], [3.106, 10.759, 2.781], [4.659, 2.69, 2.781], [0.003, 5.382, 4.688], [1.546, 8.06, 4.68], [-0.0, -0.003, 4.683], [1.563, 2.695, 4.674], [3.107, 5.39, 4.678], [4.655, 8.062, 4.682], [3.103, 10.75, 4.671], [4.663, 2.696, 4.674], [4.66, 6.273, 5.299], [6.207, 8.954, 5.278], [4.649, 0.9, 5.25], [6.221, 3.588, 5.269], [1.556, 6.274, 5.307], [3.097, 8.952, 5.276], [1.56, 0.901, 5.255], [3.115, 3.606, 5.264], [4.637, 0.895, 7.136], [1.575, 0.898, 7.145], [3.129, 3.63, 7.154], [0.026, 3.587, 7.162], [3.082, 8.933, 7.174], [6.195, 8.947, 7.179], [4.658, 6.273, 7.21], [1.555, 6.275, 7.223], [6.207, 0.01, 7.663], [4.665, 2.701, 7.718], [1.604, 2.704, 7.728], [3.104, 10.718, 7.74], [6.211, 5.362, 7.802], [4.635, 8.062, 7.806], [1.526, 8.061, 7.834], [3.113, 5.398, 7.86], [6.196, 0.04, 9.51], [4.676, 2.716, 9.593], [1.691, 2.713, 9.614], [3.097, 10.66, 9.645], [0.006, 5.332, 9.706], [4.603, 8.069, 9.72], [1.484, 8.053, 9.774], [3.139, 5.434, 9.819], [1.582, 0.895, 10.061], [4.607, 0.902, 10.079], [0.087, 3.488, 10.177], [6.124, 9.057, 10.189], [1.5, 6.242, 10.357], [4.747, 6.306, 10.366], [3.207, 3.636, 10.339], [3.04, 8.899, 10.394], [1.232, 0.771, 11.824], [4.851, 1.044, 11.865], [0.069, 2.928, 11.918], [6.122, 9.614, 11.928], [1.205, 6.062, 12.224], [5.079, 6.466, 12.26], [3.322, 3.754, 12.304], [2.971, 8.677, 12.457], [1.946, 2.086, 13.644], [3.134, 6.217, 13.698], [4.39, 10.408, 13.7], [0.697, 8.261, 13.694], [5.598, 4.252, 13.71], [2.028, 10.321, 14.463], [5.819, 1.675, 14.508], [4.578, 8.057, 14.592], [3.352, 3.815, 14.753], [0.824, 5.953, 14.761], [3.546, 1.311, 15.532], [6.03, 9.939, 15.542], [4.727, 5.691, 15.659], [1.008, 3.516, 15.573], [2.294, 7.823, 15.59], [6.174, 7.519, 16.644], [2.447, 5.356, 16.654], [1.206, 1.063, 16.588], [3.701, 9.65, 16.618], [4.939, 3.204, 16.628], [1.392, 9.393, 17.568], [3.863, 7.238, 17.604], [2.627, 2.907, 17.596], [5.118, 0.768, 17.562], [0.134, 5.068, 17.612], [2.816, 0.451, 18.544], [5.296, 9.072, 18.555], [4.055, 4.74, 18.597], [0.328, 2.59, 18.571], [1.562, 6.911, 18.581], [5.468, 6.615, 19.563], [1.735, 4.456, 19.58], [0.509, 0.169, 19.557], [2.987, 8.771, 19.56], [4.23, 2.309, 19.576]]}}], "notes_on_the_results": {"notes": ["the search could add or remove atoms at the chemical potentials given, as if from a reservoir, and the interface energy includes what that gained; had the two crystals been their only source, with pure elements left over, the same cells would give 2.88 J/m², or less if those elements reacted in turn"]}, "run_times": ["structure search with the learned potential PET-MAD, 3 runs (178 to 232 atoms): 772 to 1,125 s each on 16 vCPUs (AMD EPYC).", "r²SCAN relaxation in our DFT code, 2 runs (207 to 232 atoms): 197 to 334 s each on 16 vCPUs (AMD EPYC).", "r²SCAN single point in our DFT code (232 atoms): 1,850 s on 16 vCPUs (Intel Xeon).", "r²SCAN single point in our DFT code (207 atoms): 147 s on 16 vCPUs (AMD EPYC)."]}